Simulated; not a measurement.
{"formula": "C9H11Br2NO2", "space_group": "P-1", "property": "relaxed structure and formation energy", "method": {"name": "r²SCAN+rVV10", "program": "dft", "known_error": "On molecular and organic crystals with hydrogen in our tests, none with a Hubbard U, it put 14 formation energies 0.1 eV per atom below their measured enthalpies, and made volumes 5% too small, on average. Its competing phases and elements may have used any of our builds. Put on one zero, their energies agreed within 0.13 meV per atom in nine of ten, but about one magnetic run in fifty ended in another state."}, "notes": ["The hull is built from a list of measured and predicted phases of these elements, in the same method. Most of those were relaxed by a learned potential and then loosely by DFT, which in a few left the potential's cell as it was.", "The formation energy leaves out zero-point energy, which matters with so much hydrogen.", "The cohesive energy is relative to free atoms, and not to free molecules.", "An organic compound can lie far above the hull and still keep, since its bonds change only over high barriers.", "The groups are judged by their atoms' distances, and leave out bonds to metals.", "A label such as C1 counts that element's sites, in the structure's order.", "The formation energy is relative to graphite, H₂ molecules, O₂ molecules, N₂ molecules and solid Br₂.", "Our list of phases has no other structure of this formula, so none was compared.", "In a crystal of molecules, the gap in r²SCAN+rVV10 was typically 35 to 45% narrower than by G₀W₀ in our tests."], "structure": {"cell": {"a": 6.419, "b": 8.151, "c": 10.263, "alpha": 100.39, "beta": 96.89, "gamma": 112.48}, "sites": [["C", "2i", -0.0025, 0.2586, 0.2666], ["C", "2i", 0.0373, 0.1708, 0.6833], ["C", "2i", 0.0642, 0.0986, 0.2151], ["C", "2i", 0.1405, 0.0209, 0.3338], ["C", "2i", 0.1794, 0.2245, 0.8266], ["C", "2i", 0.2331, 0.8344, 0.6974], ["C", "2i", 0.3509, 0.0067, 0.8144], ["C", "2i", 0.4376, 0.3276, 0.8427], ["C", "2i", 0.5118, 0.1796, 0.7791], ["H", "2i", 0.0437, 0.7382, 0.338], ["H", "2i", 0.1092, 0.2946, 0.8975], ["H", "2i", 0.1441, 0.1651, 0.6081], ["H", "2i", 0.1851, 0.0987, 0.0452], ["H", "2i", 0.2064, 0.8708, 0.6009], ["H", "2i", 0.3303, 0.7506, 0.6874], ["H", "2i", 0.3082, 0.7867, 0.1796], ["H", "2i", 0.4397, 0.9762, 0.8978], ["H", "2i", 0.4834, 0.4439, 0.7967], ["H", "2i", 0.4912, 0.1609, 0.6695], ["H", "2i", 0.5165, 0.3789, 0.9506], ["O", "2i", 0.2424, 0.1358, 0.1454], ["O", "2i", 0.316, 0.1011, 0.4185], ["N", "2i", 0.1566, 0.0485, 0.861], ["Br", "2i", 0.0538, 0.6336, 0.887], ["Br", "2i", 0.2303, 0.4552, 0.4102]], "relaxed_in": "r²SCAN+rVV10", "before_relaxation": {"source": "a measured one from the Crystallography Open Database", "space_group": "P-1", "cell": {"a": 6.52, "b": 8.205, "c": 10.465, "alpha": 100.68, "beta": 97.51, "gamma": 112.13}, "sites": [["C", "2i", 0.0023, 0.2638, 0.2634], ["C", "2i", 0.0217, 0.1559, 0.6782], ["C", "2i", 0.0722, 0.1056, 0.2166], ["C", "2i", 0.1515, 0.0332, 0.3345], ["C", "2i", 0.1646, 0.2144, 0.8182], ["C", "2i", 0.2231, 0.8279, 0.7034], ["C", "2i", 0.3378, 0.0032, 0.8154], ["C", "2i", 0.4182, 0.3209, 0.8376], ["C", "2i", 0.494, 0.1726, 0.7789], ["H", "2i", 0.053, 0.7614, 0.3342], ["H", "2i", 0.1037, 0.2838, 0.8799], ["H", "2i", 0.116, 0.1552, 0.6114], ["H", "2i", 0.1903, 0.1264, 0.0659], ["H", "2i", 0.2047, 0.8544, 0.6151], ["H", "2i", 0.3108, 0.7522, 0.704], ["H", "2i", 0.3448, 0.7942, 0.1812], ["H", "2i", 0.4238, 0.9812, 0.8919], ["H", "2i", 0.4522, 0.4168, 0.7885], ["H", "2i", 0.4741, 0.1523, 0.681], ["H", "2i", 0.4918, 0.3772, 0.9331], ["O", "2i", 0.2446, 0.1384, 0.1461], ["O", "2i", 0.3262, 0.1162, 0.4166], ["N", "2i", 0.1456, 0.0453, 0.8581], ["Br", "2i", 0.0429, 0.6345, 0.8883], ["Br", "2i", 0.229, 0.4613, 0.4054]]}}, "values": {"formation_energy_eV_per_atom": -0.199, "energy_above_hull_meV_per_atom": 268, "cohesive_energy_eV_per_atom": 4.54, "band_gap_eV": 2.89, "gap_is_direct": true, "least_direct_gap_eV": 2.89, "density_g_per_cm3": 2.26, "volume_Å3_per_atom": 9.55, "magnetic_order": "none", "covalent_groups_of_non_metals_per_formula_unit": {"C9H11Br2NO2": 1}, "dimensions_of_bonding": 0, "is_polar": false, "nearest_neighbours_Å": {"H–O": 1.0, "C–H": 1.09, "C–O": 1.2, "C–N": 1.47, "C–C": 1.51, "C–Br": 1.94}, "neighbours": {"C1": "2 C at 1.51 and 1.55 Å (104° apart) and 2 Br at 1.94 and 1.99 Å", "C2, C6, C8 and C9": "2 H at 1.09 to 1.10 Å (107 to 108° apart) and 2 C at 1.51 to 1.53 Å (C–C–C 102 to 105°)", "C3": "1 O at 1.39 Å, 1 N at 1.47 Å and 2 C at 1.55 and 1.58 Å", "C4": "1 O at 1.20 Å and 2 C at 1.51 and 1.58 Å", "C5 and C7": "1 H at 1.09 Å, 1 N at 1.50 to 1.52 Å and 2 C at 1.52 to 1.53 Å", "H1, H2, H3, H5, H6, H7, H8, H9, H10 and H11": "1 C at 1.09 to 1.10 Å", "H4": "1 O at 1.00 Å, facing 1 N at 1.83 Å (O–H···N 166°)", "O1": "1 H at 1.00 Å and 1 C at 1.39 Å", "O2": "1 C at 1.20 Å", "N": "3 C (1 at 1.47, 1 at 1.50 and 1 at 1.52 Å)", "Br1 and Br2": "1 C at 1.94 to 1.99 Å"}, "lowest_mixture_of_other_formulas": [{"formula": "C", "share_of_atoms": 0.34}, {"formula": "NH4Br", "space_group": "P-43m", "share_of_atoms": 0.24, "formation_energy_eV_per_atom": -0.6, "structure_is_from": "the Materials Project"}, {"formula": "(H3O)Br·2H2O", "space_group": "Cc", "share_of_atoms": 0.22, "formation_energy_eV_per_atom": -0.978, "structure_is_from": "the Materials Project"}, {"formula": "CH4", "space_group": "I-43m", "share_of_atoms": 0.1, "formation_energy_eV_per_atom": -0.258, "structure_is_from": "the Materials Project"}, {"formula": "(H3O)Br", "space_group": "R3m", "share_of_atoms": 0.1, "formation_energy_eV_per_atom": -0.827, "structure_is_from": "the Materials Project"}], "energy_above_that_mixture_meV_per_atom": 268}, "measured": ["Measured at 150 K: a = 6.520 Å, b = 8.205 Å, c = 10.465 Å, α = 100.68°, β = 97.51° and γ = 112.13° (Lera et al., Journal of the Chemical Society, Perkin Transactions 1, 2001; COD 7213514). The relaxed volume is 4.0% smaller. In the measured cell, the relaxed fractional coordinates put every atom but H within 0.13 Å of its measured place, and every H within 0.28 Å. A measured place of H is often rough, above all where it was found with X-rays, which hardly see H and put it too near the atom that it is bonded to."], "notes_on_the_results": {"notes": ["DFT reaches this structure both by itself and after a learned potential has taken the relaxation's first steps. No distortion of lower symmetry was looked for, except any that an order of spins or orbitals brings, so the crystal may be unstable against one.", "The strongest bonds, judged by their lengths, form separate C₉H₁₁O₂NBr₂ groups, and the shortest contact between those is H–N at 1.83 Å. Between atoms other than H it is O–N at 2.81 Å.", "No moments survive from a start with parallel spins.", "The band gap is direct, at the zone-boundary point k = (−0.5, 0.5, 0.5). Here k is in the reciprocal axes of the conventional cell."]}, "run_times": {"relaxation_and_ground_state": ["The learned potential PET-MAD, first guess at the structure, which DFT may not use (50 atoms): 30 s on 4 vCPUs (AMD EPYC).", "r²SCAN+rVV10 single point, 2 runs (50 atoms, 24 k-points, spin-polarised): 7 to 13 s each on 16 vCPUs (AMD EPYC).", "r²SCAN+rVV10 relaxation, 4 runs (50 atoms): from 13 s (18 k-points, 6 steps) to 38 s (24 k-points, 14 steps) on 16 vCPUs (AMD EPYC), summing to 91 s.", "r²SCAN+rVV10 single point with band energies, 2 runs (50 atoms, 24 k-points): 19 s (bands at 40 k-points) and 24 s (bands at 91 k-points) on 16 vCPUs (AMD EPYC).", "Together these used 43 vCPU-minutes."]}}